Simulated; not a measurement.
{"formula": "Cs3K2CeF9", "space_group": "P-3m1", "property": "orbital make-up of the electronic states", "method": {"name": "r²SCAN, with Löwdin's projections of the states", "program": "our DFT code", "known_error": "In our tests on 61 crystals, our DFT code and VASP agreed within 0.05 eV on a centre and 1 point on a share nine times in ten, but another choice of orbitals often changes a share by 10 to 60% of itself, and typically moves a centre by 0.1 eV, or by 0.3 for an early metal's d and 0.7 for a metal's p."}, "notes": ["Our DFT code projects the states on free atoms' orbitals, made orthogonal by Löwdin's method, and our own script averages over energy, so counts and shares are approximate.", "A shell's centre is the mean energy of the middle 80% of its filled states, over all its element's atoms, and its marks are the means around their 10% and 90% points. Its count includes its share of the bonds, so a formally empty shell has one too.", "What a shell has below the lowest energy that is counted, as in the 2s bands of N, O and F, is left out, so its count can be short.", "Energies are from the valence-band top, and states are counted down to −12 eV, or −17 for Cs 5p and K 3p. A shell may have gaps between its marks, so its centre is a mean and needn't be a level. Weight in a distant band can pull a mark far out, and the centre too.", "The shares of the highest filled and the lowest empty state are means over any states that are degenerate with them. Those within 0.3 eV can differ, since a flatter band nearby can outweigh that state.", "The rest of the states lies in shells that aren't named, such as most elements' outer s, or in no orbital, as between the atoms. Most metals' empty p shells aren't projected on, so their neighbours' counts and shares take in part of that weight.", "The empty d shell of Cs isn't projected on, so the other atoms' shares take in part of that weight.", "The d shell of Ce is wide enough to take in part of the neighbours' states, so its weight in the filled states can be too high.", "These states are calculated without spin–orbit coupling, which would split Ce 4f and Cs 5p.", "The remaining notes are on the crystal's structure and ground state.", "The gap of a halide in r²SCAN is typically 25 to 35% too narrow, by our tests."], "values": {"filled_shells": {"Cs 5p": {"electrons_per_atom": 5.9, "centre_eV": -5.65, "lower_mark_eV": -6.0, "upper_mark_eV": -5.3}, "K 3p": {"electrons_per_atom": 6.0, "centre_eV": -9.8, "lower_mark_eV": -9.9, "upper_mark_eV": -9.7}, "Ce 5d": {"electrons_per_atom": 1.2, "centre_eV": -3.51, "lower_mark_eV": -4.3, "upper_mark_eV": -3.3}, "Ce 4f": {"electrons_per_atom": 0.8, "centre_eV": -2.6, "lower_mark_eV": -2.8, "upper_mark_eV": -2.1}, "F 2p": {"electrons_per_atom": 5.6, "centre_eV": -1.91, "lower_mark_eV": -3.5, "upper_mark_eV": -0.1}}, "shares_within_0.3_eV_of_the_valence_band_top_percent": {"F 2p": 96, "the rest": 4}, "shares_within_0.3_eV_of_the_conduction_band_bottom_percent": {"Ce 4f": 97, "F 2p": 2}, "shares_of_the_highest_filled_state_percent": {"F 2p": 98, "the rest": 2}, "shares_of_the_lowest_empty_state_percent": {"Ce 4f": 100}}, "structure": {"cell": {"a": 6.806, "c": 8.594}, "sites": [["Cs", "1a", 0, 0, 0], ["Cs", "2d", "1/3", "2/3", 0.2445], ["K", "2d", "1/3", "2/3", 0.8173], ["Ce", "1b", 0, 0, 0.5], ["F", "3e", 0.5, 0, 0], ["F", "6i", 0.1465, 0.8535, 0.6512]], "relaxed_in": "r²SCAN", "starting_structure": "a calculated one from the Alexandria database"}, "ground_state": {"method": "r²SCAN", "program": "our DFT code", "energy_above_hull_meV_per_atom": 39, "magnetic_order": "none"}, "notes_on_the_results": {"notes": ["The highest energy at which Cs 5p holds most of the states is −5.34 eV, and the next band begins 1.40 eV above that. The highest energy at which K 3p holds most of the states is −9.69 eV, and the next band begins 3.65 eV above that."]}, "run_times": {"this_property": ["Our DFT code, r²SCAN single point with density of states (15 atoms, 75 k-points, 700-point k-mesh for the density of states): 24 s on 16 vCPUs (Intel Xeon)."]}}